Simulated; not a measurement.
{"formula": "BiInO3", "space_group": "Pnma", "property": "spin–orbit splittings at the band edges", "method": {"name": "r²SCAN with spin–orbit coupling", "program": "dft", "known_error": "In our tests on 11 semiconductors with no atom heavier than tellurium, r²SCAN's split-off energies were typically 5% under the measured ones (in Carrier and Wei, arXiv:cond-mat/0403409), while its gaps are usually too narrow, and its spin splittings have had only one test against measurement (Sakano et al., arXiv:1205.3005)."}, "notes": ["The bands, and so the gap, were made self-consistent with spin–orbit coupling, with no atom moved.", "The crystal has an inversion, which with time reversal keeps every level twofold, so no band's spins are split.", "Coordinates of k are in the reciprocal axes of the conventional cell.", "The remaining notes are on the crystal's structure and ground state.", "A real form can lie above another if it is made at high pressure or temperature. DFT can also misrank two forms, as r²SCAN puts rutile above anatase, and hcp Co above bcc.", "With spin–orbit coupling a gap in r²SCAN is usually too narrow, so it needn't be nearer the real one than the gap without."], "structure": {"cell": {"a": 6.039, "b": 8.125, "c": 5.6}, "sites": [["Bi", "4c", 0.0409, 0.25, 0.4882], ["In", "4a", 0, 0, 0], ["O", "4c", 0.4548, 0.25, 0.6327], ["O", "8d", 0.1841, 0.5575, 0.67]], "relaxed_in": "r²SCAN", "starting_structure": "a calculated one from the Materials Project"}, "values": {"r²SCAN_gap_without_the_coupling_eV": 3.0, "r²SCAN_gap_with_the_coupling_eV": 2.72, "valence_top_at": "near k = (0, 0, 0.17)", "conduction_bottom_at": "near k = (0.24, 0, 0)", "valence_spin_splitting_meV": 0, "valence_spin_splitting_coefficient_α_eV_Å": 0, "conduction_spin_splitting_meV": 0, "conduction_spin_splitting_coefficient_α_eV_Å": 0}, "ground_state": {"method": "r²SCAN", "program": "dft", "energy_above_hull_meV_per_atom": 36, "magnetic_order": "none"}, "notes_on_the_results": {"notes": ["Without the coupling, neither edge is a threefold level that lies clear of the other bands, so no split-off energy is given.", "The remaining notes are on the crystal's structure and ground state.", "Another structure of this formula, one from the Materials Project in space group Pna2_1, lies 8 meV per atom below the crystal.", "Without spin–orbit coupling, a wide gap in r²SCAN of an oxide of Bi is typically within about 10% of the measured edge of absorption."]}, "run_times": {"this_property": ["r²SCAN+SOC single point with band energies (20 atoms, 36 k-points, with a search for the band edges): 8.4 min on 16 vCPUs (AMD EPYC)."]}}